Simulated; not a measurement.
{"formula": "TlMgAsO4·6H2O", "space_group": "Pmn2_1", "property": "large polarons", "method": {"name": "r²SCAN+rVV10, by Fröhlich's model and Feynman's solution of it, from the band masses, the Born charges and the vibrations at Γ, with the response to a field in r²SCAN", "program": "dft", "known_error": "In our tests on six simple semiconductors and halides, the electrons' coupling lay within 20% of the value that follows from measurements in five (listed by Devreese, arXiv:cond-mat/0004497) and was half of it in CuCl (whose measured phonon we took from memory), and holes, edges of d or f bands and compounds of Pb, Bi or Po weren't tested."}, "notes": ["Spin–orbit coupling is left out. Where an edge is made of the levels of Tl or As, other than s levels, it can change that carrier's mass severalfold, and the other values change with the mass.", "Masses are in electron masses, at the polar phonons' energy from each band edge, and α is the Fröhlich coupling. The model leaves out short-range forces, which can trap a carrier whatever its α.", "Here k is in the reciprocal vectors of the cell that is given.", "The remaining notes are on the crystal's structure and ground state.", "The gap in r²SCAN+rVV10 is typically 20 to 30% too narrow, by our tests.", "With spin–orbit coupling a gap in r²SCAN+rVV10 is usually too narrow, so it needn't be nearer the real one than the gap without."], "caution": "Some of these results are doubtful; see the notes after them.", "values": {"electron_frohlich_coupling": null, "electron_polaron_binding_meV": null, "electron_polaron_mass_m_e": null, "hole_frohlich_coupling": null, "hole_polaron_binding_meV": null, "hole_polaron_mass_m_e": null, "mean_longitudinal_polar_phonon_meV": null}, "structure": {"cell": {"a": 6.921, "b": 6.157, "c": 11.236}, "sites": [["Tl", "2a", 0, 0.1324, -0.0014], ["Mg", "2a", 0, 0.1169, 0.6564], ["H", "2a", 0, 0.6674, 0.6252], ["H", "2a", 0, 0.7771, 0.4967], ["H", "4b", 0.1148, 0.4952, 0.7736], ["H", "4b", 0.1774, 0.6901, 0.0835], ["H", "4b", 0.1799, 0.8934, 0.3052], ["H", "4b", 0.204, 0.2812, 0.465], ["H", "4b", 0.2417, 0.8669, 0.7891], ["As", "2a", 0, 0.5115, 0.2854], ["O", "2a", 0, 0.4312, 0.7324], ["O", "2a", 0, 0.5431, 0.1366], ["O", "2a", 0, 0.7589, 0.3524], ["O", "2a", 0, 0.8068, 0.5839], ["O", "4b", 0.2013, 0.3791, 0.33], ["O", "4b", 0.2042, 0.0216, 0.7792], ["O", "4b", 0.2234, 0.2149, 0.5449]], "relaxed_in": "r²SCAN+rVV10", "starting_structure": "a calculated one from the Materials Project"}, "ground_state": {"method": "r²SCAN+rVV10", "program": "dft", "energy_above_hull_meV_per_atom": 0, "magnetic_order": "none"}, "notes_on_the_results": {"notes": ["A vibration at Γ is too near zero to tell whether the crystal would distort. It lies at 17i cm⁻¹, and its kinetic energy is 54% O, 25% Tl and 13% As.", "ε∞ is 2.63. What follows is for the undistorted crystal, and leaves out any vibration that stays imaginary with the long wave's own field. By the others, 1/ε∞ − 1/ε₀, as a mean over directions, is 0.275. The longitudinal polar modes that screen most lie between 5 and 376 meV. One mean stands for them only roughly. Of all this, only ε∞ counts as a value.", "Electrons, at the zone-boundary point k = (0, 0.5, 0): the conductivity mass is 1.4, and α uses ⟨√m⟩² = 1.4. Summed over the polar modes, α is 7.96, and with a mean phonon of 36 meV the length √(ħ/2mω) is 8.6 Å. The polaron is bound by 349 meV, and its mass is 66. The polaron's binding and mass are unsure, since so strongly coupled a carrier may well trap itself and hop, which a large polaron's model doesn't describe. None of these numbers for the electrons counts as a value, since the crystal may distort, and since in r²SCAN+rVV10 another valley at Γ, or a flat stretch of the band, lies within 0.05 eV of their edge, and the model leaves that out.", "Holes, at a point near k = (0.25, 0.5, 0): the conductivity mass is 4.9, and α uses ⟨√m⟩² = 8.0. Summed over the polar modes, α is 19.74, and with a mean phonon of 35 meV the length √(ħ/2mω) is 3.7 Å. The polaron is bound by 1550 meV, and its mass is 37000. With the band's anisotropy, the coupling is taken to add to the polaron's mass as α = 25.33 would in a round band. By direction and band, the masses run from about 2.0 to 34 or more, so one mass stands for them only roughly. The polaron's binding and mass are unsure, since so strongly coupled a carrier may well trap itself and hop, which a large polaron's model doesn't describe. None of these numbers for the holes counts as a value, since the crystal may distort, and since in r²SCAN+rVV10 another valley at the zone-boundary point k = (0.5, 0, 0.5), or a flat stretch of the band, lies within 0.05 eV of their edge, and the model leaves that out."]}, "run_times": {"this_property": ["r²SCAN+rVV10 finite-difference Γ-point phonons with their ground state (50 atoms, 24 k-points): 17 min on 16 vCPUs (Intel Xeon).", "r²SCAN DFPT permittivity and Born charges with their ground state (50 atoms, 24 k-points, further k-points of its own for the field's response): 22 s on 16 vCPUs (AMD EPYC).", "r²SCAN+rVV10 single point with band energies, 7 runs (50 atoms, 24 k-points): from 8 s (bands at 4 k-points) to 73 s (bands at 98 k-points) on 16 vCPUs (Intel Xeon), summing to 3.0 min.", "Together these used 5.5 vCPU-hours."]}}